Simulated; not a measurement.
{"material": "amorphous Si₀.₆Al₀.₄N₁.₂ on Ga₂AsSb", "family": "amorphous insulators on silicon, germanium and other cubic channels", "design": {"channel": "Ga2AsSb", "host": "Si", "guest": "Al", "share": 0.4, "nitrogen": 1}, "what": "one cell of amorphous Si₀.₆Al₀.₄N₁.₂", "formula": "Al24N72Si36", "method": "Quenched from the melt with the learned potential PET-MAD, which also gave the vibrations, and relaxed with its cell in r²SCAN (our DFT code). The gap with vibrations is from one snapshot, so its difference from the gap at rest is noisy. A gap is at Γ. It passes over one filled level for every 20 anions, and up to as many empty ones that are spread over fewer than ten atoms. The optical permittivity is from r²SCAN in VASP.", "check_against_measurements": {"summary": "This method failed its check, against internal photoemission from one group on 12 channels and photoemission from seven groups on silicon. Between channels, a change in the insulator's conduction edge over the channel's valence edge was 0.68 eV off (root mean square), where 0.5 was allowed and predicting no change gives 0.70. A change of insulator was 0.69 eV off for electrons, against 0.64, and 0.87 for holes, against 0.92. Without silica, both were about twice as far off as predicting no change. Against internal photoemission, the conduction edges of insulators other than silica lay 0.5 eV too low on silicon, on average, and 0.5 eV too high on germanium. Barriers for holes were 0.7 eV too high on average, and Al₂O₃'s and HfO₂'s on silicon 0.9 to 2.3 eV too high. Nine of the alloy channels weren't compared, SiGe among them. The channel's gap, which the barrier for electrons subtracts, is unchecked, as are the density, the permittivity and the bonds.", "properties": {}}, "caveats": ["By our own rule, a cell is partly crystallised if its cations' strongest Bragg peak is over half a perfect crystal's. Glassy ones have 0.15 to 0.4 of it, and some lie between.", "The hybrid's gaps of these glasses can miss those of real films by about 2 eV either way. Silica's is 9.9 eV against a measured 8.9 (Afanas'ev and Stesmans, 2000)."], "quench_ps": 13.8, "partly_crystallised": false, "density_g_cm3": 2.703, "optical_permittivity_zz": 3.92, "gap_ev": {"r2scan": 2.832, "hse06": 3.663, "dielectric_dependent_pbe0": 4.449, "dielectric_dependent_pbe0_with_vibrations": 4.336}, "cations": {"Al": {"anions_around": 3.875, "median_bond_angstrom": 1.865}, "Si": {"anions_around": 3.917, "median_bond_angstrom": 1.744}}, "largest_force_left_ev_angstrom": 0.031, "structure_from_learned_potential": {"lattice_angstrom": [[11.796, 0.0, 0.0], [0.0, 11.796, 0.0], [0.0, 0.0, 11.796]], "sites_fractional": [["Si", 0.4111, 0.1703, 0.1022], ["N", 0.8672, 0.4817, 0.4753], ["Al", 0.5321, 0.467, 0.0981], ["N", 0.7335, 0.4952, 0.64], ["N", 0.8761, 0.5389, 0.8302], ["N", 0.3202, 0.753, 0.2002], ["Si", 0.1359, 0.9357, 0.5037], ["N", 0.2998, 0.5039, 0.7477], ["N", 0.6899, 0.2515, 0.3473], ["Al", 0.7095, 0.92, 0.6435], ["Si", 0.7511, 0.6728, 0.1254], ["N", 0.8508, 0.2041, 0.8708], ["Al", 0.34, 0.0658, 0.6751], ["Si", 0.2038, 0.7311, 0.4981], ["Si", 0.3051, 0.3037, 0.2968], ["Al", 0.2054, 0.9228, 0.8767], ["Al", 0.3462, 0.2613, 0.5015], ["N", 0.6161, 0.2099, 0.7789], ["N", 0.8531, 0.8465, 0.3874], ["Si", 0.1335, 0.1304, 0.6809], ["N", 0.4993, 0.5926, 0.1974], ["Al", 0.5898, 0.5082, 0.6977], ["Al", 0.7519, 0.5261, 0.9238], ["Al", 0.9623, 0.4742, 0.3504], ["Al", 0.8317, 0.7616, 0.5206], ["N", 0.5255, 0.1298, 0.17], ["N", 0.9941, 0.5597, 0.1916], ["Si", 0.7366, 0.5374, 0.4933], ["N", 0.4948, 0.7297, 0.9547], ["N", 0.002, 0.8561, 0.7792], ["N", 0.3394, 0.4466, 0.5011], ["Al", 0.114, 0.3225, 0.5059], ["N", 0.6493, 0.8437, 0.7807], ["N", 0.5066, 0.5876, 0.5923], ["Si", 0.7126, 0.3761, 0.2833], ["N", 0.2783, 0.664, 0.5959], ["N", 0.285, 0.3139, 0.8472], ["N", 0.4038, 0.1984, 0.6291], ["N", 0.5047, 0.7031, 0.3866], ["Si", 0.0125, 0.7449, 0.6834], ["Al", 0.5579, 0.2441, 0.2702], ["Si", 0.786, 0.8216, 0.27], ["Si", 0.2255, 0.4971, 0.3981], ["N", 0.8818, 0.6875, 0.6471], ["N", 0.219, 0.0851, 0.8023], ["Si", 0.1878, 0.3868, 0.7669], ["Si", 0.001, 0.6879, 0.1267], ["Si", 0.2585, 0.1857, 0.9073], ["N", 0.089, 0.799, 0.5659], ["N", 0.593, 0.3097, 0.554], ["N", 0.2181, 0.2424, 0.4068], ["N", 0.0957, 0.4568, 0.4337], ["N", 0.926, 0.366, 0.0374], ["N", 0.0761, 0.6311, 0.7459], ["Si", 0.0154, 0.5694, 0.8601], ["Al", 0.4634, 0.0192, 0.9009], ["Si", 0.123, 0.909, 0.1165], ["N", 0.0292, 0.0083, 0.4334], ["N", 0.4654, 0.4211, 0.9667], ["N", 0.2436, 0.7733, 0.8388], ["N", 0.5048, 0.879, 0.1545], ["Si", 0.3786, 0.7868, 0.8772], ["N", 0.0957, 0.7904, 0.1931], ["Si", 0.5264, 0.2632, 0.6721], ["N", 0.5008, 0.3912, 0.7528], ["Si", 0.3869, 0.4175, 0.8435], ["Al", 0.7107, 0.2184, 0.4925], ["Si", 0.1761, 0.1427, 0.1433], ["N", 0.994, 0.0991, 0.6692], ["Si", 0.8854, 0.9692, 0.46], ["Si", 0.7599, 0.1791, 0.7626], ["N", 0.1511, 0.2008, 0.0071], ["N", 0.451, 0.9873, 0.7475], ["Al", 0.2268, 0.6548, 0.7443], ["N", 0.2081, 0.0354, 0.588], ["N", 0.7822, 0.5495, 0.0731], ["N", 0.5724, 0.8534, 0.5716], ["N", 0.2309, 0.9954, 0.1493], ["N", 0.0918, 0.4382, 0.8701], ["N", 0.2206, 0.644, 0.3714], ["N", 0.4365, 0.2886, 0.3641], ["N", 0.6388, 0.4881, 0.3855], ["Si", 0.3635, 0.5494, 0.604], ["N", 0.3019, 0.2198, 0.1778], ["Al", 0.7223, 0.9505, 0.872], ["Al", 0.6075, 0.0049, 0.1406], ["Al", 0.4712, 0.7621, 0.2482], ["Si", 0.9825, 0.8309, 0.9194], ["N", 0.8563, 0.9056, 0.948], ["N", 0.146, 0.2894, 0.6607], ["N", 0.7036, 0.6767, 0.4986], ["N", 0.7015, 0.6957, 0.259], ["N", 0.2819, 0.4484, 0.2709], ["Al", 0.3495, 0.8947, 0.1123], ["Si", 0.0689, 0.1458, 0.3729], ["N", 0.8555, 0.8999, 0.5891], ["Al", 0.0604, 0.3247, 0.9748], ["N", 0.0703, 0.149, 0.2334], ["N", 0.607, 0.3699, 0.1841], ["Al", 0.9178, 0.9741, 0.7161], ["N", 0.8171, 0.2511, 0.6318], ["N", 0.0033, 0.6868, 0.9747], ["N", 0.8107, 0.0902, 0.4872], ["Al", 0.5141, 0.3999, 0.4517], ["Si", 0.5127, 0.869, 0.7016], ["N", 0.356, 0.9122, 0.9556], ["N", 0.8475, 0.4124, 0.2581], ["Al", 0.3428, 0.5881, 0.2372], ["N", 0.0851, 0.9142, 0.9834], ["N", 0.601, 0.9707, 0.9779], ["Si", 0.8906, 0.47, 0.1357], ["N", 0.7433, 0.9365, 0.1855], ["N", 0.2217, 0.8535, 0.4115], ["Si", 0.2072, 0.7695, 0.2924], ["Si", 0.7994, 0.8666, 0.0696], ["Si", 0.9158, 0.1633, 0.5632], ["Si", 0.5816, 0.7222, 0.8314], ["Si", 0.8238, 0.3088, 0.9544], ["N", 0.3897, 0.1452, 0.9656], ["Si", 0.5642, 0.7142, 0.5197], ["N", 0.7057, 0.382, 0.9397], ["Al", 0.8489, 0.3984, 0.6037], ["N", 0.872, 0.7649, 0.1519], ["N", 0.4561, 0.748, 0.7556], ["Si", 0.8013, 0.6003, 0.7241], ["Al", 0.579, 0.3292, 0.8815], ["N", 0.6937, 0.7665, 0.0328], ["N", 0.9961, 0.2325, 0.4657], ["N", 0.766, 0.0327, 0.745], ["Si", 0.5936, 0.6109, 0.3141], ["N", 0.6647, 0.6064, 0.8103], ["Si", 0.5657, 0.8303, 0.0286]]}, "structure_after_r2scan": {"lattice_angstrom": [[11.892, -0.06, 0.012], [-0.06, 11.55, 0.118], [0.012, 0.118, 11.928]], "sites_fractional": [["Si", 0.4098, 0.1709, 0.1015], ["N", 0.8622, 0.4854, 0.4689], ["Al", 0.5289, 0.4709, 0.0977], ["N", 0.7314, 0.4945, 0.6365], ["N", 0.8759, 0.5402, 0.8317], ["N", 0.3188, 0.7557, 0.2032], ["Si", 0.1373, 0.9402, 0.5053], ["N", 0.3008, 0.5057, 0.7474], ["N", 0.67, 0.2608, 0.36], ["Al", 0.7085, 0.9145, 0.642], ["Si", 0.7531, 0.6703, 0.1269], ["N", 0.8497, 0.1978, 0.8693], ["Al", 0.338, 0.068, 0.6772], ["Si", 0.2037, 0.735, 0.4977], ["Si", 0.3052, 0.3041, 0.3007], ["Al", 0.2087, 0.9228, 0.8791], ["Al", 0.3431, 0.2782, 0.5078], ["N", 0.6154, 0.2059, 0.7854], ["N", 0.8572, 0.8478, 0.3835], ["Si", 0.1329, 0.1312, 0.6848], ["N", 0.4974, 0.5949, 0.1997], ["Al", 0.5881, 0.5107, 0.6935], ["Al", 0.7529, 0.5265, 0.9245], ["Al", 0.9575, 0.4705, 0.347], ["Al", 0.8334, 0.7599, 0.5169], ["N", 0.5244, 0.1282, 0.1664], ["N", 0.9905, 0.5542, 0.19], ["Si", 0.7346, 0.5419, 0.491], ["N", 0.4958, 0.7255, 0.9551], ["N", 0.9954, 0.8513, 0.7764], ["N", 0.308, 0.4467, 0.5107], ["Al", 0.1173, 0.3324, 0.514], ["N", 0.6468, 0.8422, 0.7794], ["N", 0.5016, 0.5896, 0.5909], ["Si", 0.71, 0.3789, 0.2801], ["N", 0.2805, 0.6727, 0.5963], ["N", 0.2859, 0.3153, 0.8507], ["N", 0.3998, 0.2053, 0.6324], ["N", 0.5065, 0.7073, 0.3849], ["Si", 0.0119, 0.7423, 0.6805], ["Al", 0.5508, 0.2419, 0.2641], ["Si", 0.7913, 0.8228, 0.2666], ["Si", 0.2176, 0.4996, 0.3997], ["N", 0.8843, 0.681, 0.6413], ["N", 0.2181, 0.0844, 0.8061], ["Si", 0.1889, 0.3891, 0.7708], ["Si", 0.0016, 0.6852, 0.1239], ["Si", 0.258, 0.1844, 0.9106], ["N", 0.0895, 0.8004, 0.5652], ["N", 0.6024, 0.2921, 0.5646], ["N", 0.2171, 0.2422, 0.4109], ["N", 0.0871, 0.4598, 0.4287], ["N", 0.9253, 0.3599, 0.0359], ["N", 0.0775, 0.6286, 0.7442], ["Si", 0.0157, 0.5691, 0.8601], ["Al", 0.4648, 0.0205, 0.9001], ["Si", 0.1218, 0.9099, 0.1122], ["N", 0.0334, 0.0142, 0.4355], ["N", 0.4686, 0.4241, 0.9648], ["N", 0.2443, 0.7715, 0.841], ["N", 0.5053, 0.8788, 0.1505], ["Si", 0.3787, 0.7833, 0.8789], ["N", 0.0956, 0.7887, 0.191], ["Si", 0.5258, 0.2586, 0.6786], ["N", 0.5023, 0.3909, 0.7536], ["Si", 0.389, 0.4189, 0.8429], ["Al", 0.7162, 0.2078, 0.4981], ["Si", 0.1784, 0.1453, 0.1473], ["N", 0.9951, 0.0973, 0.67], ["Si", 0.8916, 0.9702, 0.4575], ["Si", 0.7591, 0.1774, 0.7619], ["N", 0.1537, 0.2009, 0.0111], ["N", 0.4491, 0.9886, 0.7487], ["Al", 0.2272, 0.6579, 0.7419], ["N", 0.2075, 0.0363, 0.5938], ["N", 0.7819, 0.5457, 0.0735], ["N", 0.5694, 0.8568, 0.5732], ["N", 0.2299, 0.9961, 0.1467], ["N", 0.0932, 0.4382, 0.8734], ["N", 0.2187, 0.6486, 0.375], ["N", 0.4353, 0.2888, 0.3675], ["N", 0.6424, 0.4894, 0.3832], ["Si", 0.3582, 0.5506, 0.6008], ["N", 0.306, 0.2223, 0.1807], ["Al", 0.7212, 0.9495, 0.8683], ["Al", 0.6101, 0.0049, 0.1346], ["Al", 0.4679, 0.7658, 0.25], ["Si", 0.9812, 0.8309, 0.9164], ["N", 0.8554, 0.9055, 0.9438], ["N", 0.1453, 0.2916, 0.667], ["N", 0.7004, 0.6824, 0.499], ["N", 0.7063, 0.6935, 0.2595], ["N", 0.2792, 0.4508, 0.2756], ["Al", 0.3489, 0.895, 0.1099], ["Si", 0.0795, 0.1578, 0.3789], ["N", 0.8536, 0.8993, 0.585], ["Al", 0.063, 0.3247, 0.9805], ["N", 0.0776, 0.1588, 0.2396], ["N", 0.6052, 0.371, 0.1834], ["Al", 0.9147, 0.971, 0.7127], ["N", 0.8197, 0.2491, 0.6326], ["N", 0.0036, 0.6847, 0.9737], ["N", 0.8203, 0.0945, 0.4801], ["Al", 0.5578, 0.3575, 0.4365], ["Si", 0.5106, 0.8695, 0.7024], ["N", 0.357, 0.9099, 0.9558], ["N", 0.8459, 0.4004, 0.2558], ["Al", 0.3424, 0.5902, 0.2407], ["N", 0.0852, 0.9137, 0.98], ["N", 0.6021, 0.9705, 0.9744], ["Si", 0.8888, 0.4624, 0.1341], ["N", 0.7466, 0.94, 0.1804], ["N", 0.2206, 0.8606, 0.4104], ["Si", 0.2054, 0.7745, 0.293], ["Si", 0.7998, 0.8683, 0.0662], ["Si", 0.9211, 0.1653, 0.5644], ["Si", 0.5796, 0.7182, 0.8315], ["Si", 0.8259, 0.3046, 0.9503], ["N", 0.3883, 0.1438, 0.9677], ["Si", 0.5611, 0.7166, 0.5187], ["N", 0.7086, 0.378, 0.9401], ["Al", 0.8458, 0.3984, 0.5956], ["N", 0.8737, 0.7655, 0.149], ["N", 0.4543, 0.7453, 0.7586], ["Si", 0.8018, 0.5966, 0.7227], ["Al", 0.5812, 0.3304, 0.8816], ["N", 0.6941, 0.7647, 0.0339], ["N", 0.0015, 0.2397, 0.4714], ["N", 0.765, 0.03, 0.7393], ["Si", 0.5927, 0.6135, 0.3133], ["N", 0.6651, 0.6032, 0.8079], ["Si", 0.5663, 0.8267, 0.0283]]}, "run_times": ["r²SCAN and HSE06 on the channel's crystal in our DFT code (8 atoms): 91 s on 16 vCPUs (AMD EPYC).", "melt, quench and vibrations of the glass with PET-MAD, 6 runs (132 atoms): 2,128 to 2,859 s each on 4 vCPUs (AMD EPYC).", "r²SCAN relaxation of the glass in our DFT code, 6 runs (132 atoms): 145 to 733 s each on 16 vCPUs (AMD EPYC, Intel Xeon).", "levels of the glass in our DFT code, once with HSE06 and twice with dielectric-dependent PBE0, 6 runs (132 atoms): 149 to 618 s each on 16 vCPUs (AMD EPYC, Intel Xeon).", "melt and quench of the insulator on the channel with PET-MAD, 10 runs (294 atoms): 868 to 2,334 s each on 16 vCPUs (AMD EPYC, Intel Xeon).", "r²SCAN relaxation of the stack in our DFT code, 10 runs (294 atoms): 242 to 517 s each on 16 vCPUs (Intel Xeon)."]}